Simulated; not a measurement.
{"material": "amorphous Hf₇₀Ta₁₆Si₁₄ oxide", "family": "amorphous high-κ oxides", "design": {"base": "Hf", "second": "Si", "second_percent": 14, "third": "Ta", "third_percent": 16, "fourth": null, "fourth_percent": 0, "nitrogen": 0}, "nominal_atomic_percent": {"Hf": 22.73, "O": 67.53, "Si": 4.55, "Ta": 5.19}, "method": "One cell of this glass, which learned potentials quenched from the melt and DFT then relaxed. One cell's values scatter about the glass's. Springs kept the hot anions from pairing. So fast a quench leaves more disorder than a real glass has, and the composition may really crystallise or unmix. VASP then calculated the cells in r²SCAN+rVV10 at one k-point, without spin. A learned potential proposes how the ions follow a strain or a field, and directions in which it slides are pinned. That can leave one cell's modulus a fifth too high. The moduli are Voigt's averages, an upper bound. Neighbours are counted within 1.32 times the cation's usual distance to its three nearest anions, and their means are over the cations. The mean bond length averages each kind of bond's median. The formation energy is from the elements' crystals and molecules, with no correction. The electrons' responses are plain r²SCAN's. The spectrum is of independent electrons on a finer mesh, with the empty bands raised by HSE06's shift. Tauc's line is fitted where α is 30,000 to 200,000 per cm, and no gap is given where it ends well below the cells' lowest transitions. The index is at 633 nm, from ε∞ in a finite field, with that spectrum's dispersion.", "check_against_measurements": {"summary": "Against measurements on dense films and bulk glasses of oxides and oxynitrides, this method's mean error, and its root-mean-square error in a change, were: density 1% low and 5% (45 cases); Young's modulus 18% low and 21% (29 cases); index 1% high and 3% (34 cases); dielectric constant κ 3% low and 37% (76 cases); Tauc gap 13% low and 23% (31 cases, and 1 with no value). Over amorphous materials of all sorts, they were 1% high and 2% for 50 bond lengths, and 1% high and 13% for 53 coordination numbers. No formation energy or thermal conductivity was compared.", "properties": {"density": {"bar": "met", "least_change_taken_as_resolved": "12%"}, "Young's modulus": {"bar": "missed, with an error in a change of 21% (23% among films), against a bar of 11% and 64% for predicting no change", "least_change_taken_as_resolved": "26%"}, "refractive index": {"bar": "missed, with an error in a change of 4.1% among films, against a bar of 3.5% and 19% for predicting no change", "least_change_taken_as_resolved": "7%"}, "dielectric constant κ": {"bar": "missed, with an error in a change of 37% (45% among films), against a bar of 15% and 90% for predicting no change", "least_change_taken_as_resolved": "57%"}, "Tauc gap": {"bar": "missed, with an error in a change of 23%, against a bar of 9% and 39% for predicting no change", "least_change_taken_as_resolved": "26%"}, "mean bond length": {"bar": "missed, with an error in a change of 2.7% among films, against a bar of 2% and 22% for predicting no change", "least_change_taken_as_resolved": "4%"}, "mean coordination number": {"bar": "missed, with an error in a change of 13% (15% among films), against a bar of 10% and 69% for predicting no change", "least_change_taken_as_resolved": "17%"}}}, "atoms_in_the_cell": {"Hf": 23, "O": 66, "Si": 5, "Ta": 4}, "density_g_per_cm3": 7.784, "youngs_modulus_gpa": 140.636, "mean_coordination": 5.938, "mean_bond_length_angstrom": 2.044, "formation_energy_ev_per_atom": -3.508, "static_dielectric_constant": 13.114, "refractive_index": 1.965, "tauc_gap_ev": 5.209, "bulk_modulus_gpa": 113.713, "shear_modulus_gpa": 54.347, "electronic_dielectric_constant": 3.752, "hse06_gap_between_levels_at_gamma_ev": 5.189, "failures": [], "structure_from_the_learned_potential": {"cubic_cell_side_angstrom": 10.906, "positions_angstrom": {"Hf": [[5.448, 9.815, 2.631], [3.294, 1.461, 8.632], [4.155, 3.637, 3.847], [6.555, 4.914, 10.48], [10.579, 5.103, 4.887], [1.551, 1.62, 5.868], [6.356, 8.131, 0.024], [8.696, 2.409, 0.051], [1.24, 9.466, 8.005], [3.16, 9.397, 10.804], [6.584, 2.804, 7.907], [2.905, 3.809, 0.78], [7.126, 4.971, 4.794], [5.912, 10.155, 8.004], [4.893, 0.791, 5.236], [9.031, 5.572, 2.118], [2.715, 0.823, 2.572], [0.026, 2.425, 3.06], [5.222, 1.792, 0.273], [0.421, 3.945, 8.562], [1.989, 6.461, 9.976], [0.46, 8.693, 1.911], [4.356, 6.445, 2.213]], "O": [[10.686, 2.47, 6.825], [4.462, 6.263, 6.593], [9.081, 1.739, 4.609], [1.631, 7.984, 0.402], [8.309, 4.473, 0.515], [5.245, 9.782, 6.005], [7.173, 9.554, 1.389], [3.376, 0.789, 6.702], [4.459, 10.901, 1.109], [3.29, 4.144, 5.594], [5.379, 5.313, 3.711], [4.094, 2.337, 2.132], [5.425, 8.076, 3.757], [9.019, 7.514, 8.029], [3.095, 8.142, 5.44], [5.189, 0.821, 9.285], [3.421, 5.924, 0.393], [8.474, 0.44, 10.676], [0.701, 3.363, 4.736], [9.244, 2.001, 2.017], [4.628, 8.344, 1.219], [5.947, 2.606, 4.429], [10.474, 5.32, 7.043], [8.256, 2.046, 7.265], [7.434, 4.713, 8.555], [10.099, 2.937, 9.715], [2.648, 8.168, 9.073], [7.829, 9.903, 8.16], [1.983, 2.822, 7.795], [10.489, 4.476, 2.805], [1.05, 0.886, 3.887], [4.51, 3.054, 8.059], [1.523, 2.456, 1.783], [8.825, 4.006, 5.614], [3.945, 10.507, 3.726], [7.679, 3.894, 3.099], [6.837, 6.815, 9.546], [0.567, 7.785, 7.191], [6.874, 2.718, 9.979], [2.163, 5.416, 8.097], [2.812, 7.374, 2.996], [1.149, 6.344, 4.807], [3.27, 2.147, 10.535], [8.429, 8.758, 10.398], [6.829, 1.754, 1.537], [10.431, 9.571, 8.978], [6.022, 1.046, 6.884], [5.026, 3.884, 0.402], [1.947, 10.228, 1.422], [6.341, 6.368, 1.135], [1.53, 4.352, 10.324], [10.085, 7.124, 1.658], [2.407, 10.666, 9.356], [0.951, 10.827, 6.653], [6.772, 6.74, 5.781], [3.256, 1.885, 4.489], [6.551, 0.261, 3.757], [5.786, 8.087, 7.551], [0.863, 8.74, 3.84], [8.818, 6.051, 4.091], [5.163, 9.238, 9.788], [9.869, 9.942, 1.543], [0.006, 6.157, 9.329], [3.119, 4.759, 2.593], [4.92, 5.408, 8.818], [6.173, 4.357, 6.535]], "Si": [[9.236, 2.489, 6.107], [8.956, 8.964, 8.809], [10.472, 6.739, 7.865], [8.584, 10.011, 0.62], [1.964, 7.661, 4.346]], "Ta": [[3.663, 4.646, 7.332], [7.52, 1.987, 3.27], [5.003, 7.913, 5.645], [6.315, 6.16, 7.714]]}}, "structure_relaxed_by_dft": {"cubic_cell_side_angstrom": 10.873, "positions_angstrom": {"Hf": [[5.429, 9.78, 2.621], [3.267, 1.459, 8.621], [4.15, 3.626, 3.823], [6.541, 4.899, 10.463], [10.532, 5.091, 4.856], [1.565, 1.631, 5.836], [6.343, 8.108, 0.028], [8.669, 2.388, 0.045], [1.251, 9.446, 7.975], [3.155, 9.362, 10.768], [6.565, 2.777, 7.89], [2.895, 3.814, 0.777], [7.1, 4.943, 4.786], [5.875, 10.118, 7.969], [4.89, 0.792, 5.214], [8.979, 5.567, 2.105], [2.713, 0.823, 2.56], [0.027, 2.418, 3.054], [5.208, 1.787, 0.269], [0.408, 3.952, 8.525], [1.99, 6.446, 9.927], [0.495, 8.659, 1.921], [4.337, 6.441, 2.219]], "O": [[10.674, 2.481, 6.821], [4.436, 6.22, 6.552], [9.078, 1.723, 4.594], [1.62, 7.965, 0.369], [8.29, 4.438, 0.519], [5.242, 9.749, 5.969], [7.158, 9.532, 1.393], [3.381, 0.793, 6.684], [4.445, 10.868, 1.11], [3.277, 4.102, 5.571], [5.363, 5.298, 3.697], [4.099, 2.336, 2.125], [5.386, 8.027, 3.724], [8.978, 7.494, 8.001], [3.076, 8.13, 5.429], [5.168, 0.827, 9.245], [3.416, 5.923, 0.395], [8.454, 0.423, 10.627], [0.7, 3.354, 4.725], [9.218, 1.968, 2.006], [4.612, 8.32, 1.211], [5.944, 2.603, 4.417], [10.419, 5.309, 7.003], [8.245, 2.018, 7.257], [7.409, 4.692, 8.537], [10.081, 2.926, 9.691], [2.675, 8.145, 9.023], [7.789, 9.872, 8.135], [2.008, 2.854, 7.77], [10.432, 4.452, 2.792], [1.056, 0.88, 3.875], [4.506, 3.043, 8.065], [1.531, 2.458, 1.781], [8.789, 3.978, 5.596], [3.934, 10.476, 3.714], [7.654, 3.878, 3.082], [6.799, 6.789, 9.518], [0.566, 7.766, 7.169], [6.85, 2.71, 9.956], [2.128, 5.425, 8.044], [2.755, 7.388, 2.958], [1.154, 6.314, 4.795], [3.256, 2.14, 10.515], [8.409, 8.711, 10.371], [6.817, 1.743, 1.518], [10.404, 9.555, 8.949], [6.014, 1.04, 6.858], [5.008, 3.878, 0.404], [1.949, 10.189, 1.423], [6.345, 6.352, 1.154], [1.54, 4.35, 10.273], [10.089, 7.088, 1.664], [2.379, 10.636, 9.338], [0.954, 10.818, 6.639], [6.741, 6.716, 5.768], [3.256, 1.878, 4.462], [6.534, 0.261, 3.743], [5.729, 8.053, 7.537], [0.823, 8.732, 3.872], [8.768, 6.034, 4.08], [5.159, 9.225, 9.764], [9.861, 9.893, 1.538], [10.866, 6.126, 9.296], [3.099, 4.762, 2.593], [4.868, 5.396, 8.795], [6.148, 4.324, 6.522]], "Si": [[9.221, 2.469, 6.098], [8.929, 8.945, 8.781], [10.428, 6.721, 7.834], [8.571, 9.969, 0.623], [1.936, 7.653, 4.343]], "Ta": [[3.625, 4.603, 7.317], [7.518, 1.967, 3.255], [4.981, 7.877, 5.626], [6.272, 6.13, 7.696]]}}, "run_times": ["melt and quench on the learned potential PET-MAD-S 1.6 (with VASP's single points, to correct its pressure), 6 runs (98 to 102 atoms): 5,696 to 6,839 s each on 4 vCPUs (AMD EPYC).", "r²SCAN+rVV10 relaxation in VASP, 6 runs (98 to 102 atoms): 456 to 976 s each on 16 vCPUs (AMD EPYC).", "r²SCAN response to a field in VASP, 4 runs (98 to 102 atoms): 1,357 to 2,882 s each on 16 vCPUs (AMD EPYC, Intel Xeon).", "r²SCAN+rVV10 force constants in VASP, 4 runs (98 to 102 atoms): 730 to 1,311 s each on 16 vCPUs (AMD EPYC).", "r²SCAN+rVV10 elastic constants in VASP, 6 runs (98 to 102 atoms): 791 to 1,374 s each on 16 vCPUs (AMD EPYC, Intel Xeon).", "HSE06 levels in VASP, 4 runs (98 to 102 atoms): 149 to 263 s each on 16 vCPUs (AMD EPYC, Intel Xeon).", "r²SCAN optical spectrum in VASP, 4 runs (98 to 102 atoms): 424 to 789 s each on 16 vCPUs (AMD EPYC, Intel Xeon)."]}